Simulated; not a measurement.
{"material": "amorphous Ge₃₈Si₂₇Te₃₅", "nominal_atomic_percent": {"Ge": 38.0, "Si": 27.0, "Te": 35.0}, "how_its_cells_were_made": "A learned potential (a NEP) cooled 6 melts of about 100 atoms (starting temperature 1200 K) at 0.7 K/ps, under 0.3 GPa, and another, PET-MAD, annealed them. VASP, in r²SCAN+rVV10 without spin, then relaxed each glass's atoms and volume at 0 K. The melts were cooled under a load, which was chosen to bring six trial glasses near their measured densities. So fast a quench leaves more disorder than a real glass has, and the composition may really crystallise or unmix.", "cell": "Number 4 of 6. One cell's values scatter about the glass's.", "atoms_in_the_cell": {"Ge": 38, "Si": 27, "Te": 35}, "structure": {"method": "A learned potential's quench, last relaxed in r²SCAN+rVV10 by our DFT code.", "cubic_cell_side_angstrom": 14.078, "positions_angstrom": {"Ge": [[0.97, 0.02, 7.64], [5.0, 6.77, 2.06], [0.18, 12.64, 3.5], [4.68, 9.84, 6.04], [5.3, 4.58, 9.32], [10.06, 2.04, 5.31], [4.09, 6.77, 8.62], [5.02, 3.94, 13.35], [12.76, 10.51, 11.28], [11.27, 12.71, 7.08], [6.42, 9.75, 7.75], [2.71, 12.17, 3.36], [2.84, 7.75, 2.78], [8.06, 4.85, 1.17], [1.47, 2.31, 8.61], [8.62, 6.95, 2.34], [6.49, 13.46, 2.0], [13.01, 7.09, 0.79], [5.73, 9.84, 3.8], [2.62, 6.85, 11.89], [8.75, 1.89, 13.48], [3.65, 10.09, 2.51], [13.38, 12.41, 8.35], [11.47, 1.79, 9.28], [13.98, 1.26, 2.29], [5.12, 7.21, 11.93], [4.15, 7.44, 6.25], [2.15, 2.23, 13.99], [6.74, 4.32, 5.26], [7.75, 11.81, 7.45], [11.85, 9.31, 7.21], [10.85, 11.76, 4.75], [2.63, 4.28, 12.54], [7.67, 12.44, 14.04], [6.34, 5.14, 11.61], [8.02, 0.73, 5.08], [1.53, 8.83, 13.2], [5.73, 8.11, 0.09]], "Si": [[6.41, 13.64, 8.23], [8.42, 5.3, 12.82], [3.91, 1.66, 3.53], [5.75, 3.09, 3.33], [10.44, 7.52, 3.8], [7.32, 1.43, 2.89], [8.77, 12.93, 10.72], [6.66, 7.65, 3.54], [6.26, 6.61, 5.55], [0.9, 12.87, 13.71], [9.21, 4.24, 5.68], [3.12, 13.42, 6.96], [10.75, 2.08, 3.01], [7.25, 11.63, 3.36], [6.24, 1.25, 6.65], [5.68, 4.58, 1.49], [8.1, 8.38, 0.5], [8.5, 12.44, 5.17], [8.93, 2.64, 1.69], [10.99, 5.8, 5.29], [12.61, 3.33, 2.48], [11.57, 1.02, 6.94], [4.01, 1.24, 5.86], [9.74, 11.92, 8.81], [6.56, 3.42, 7.51], [4.15, 13.74, 2.31], [2.94, 11.5, 5.65]], "Te": [[12.58, 13.65, 10.51], [13.19, 7.85, 12.29], [4.51, 10.41, 0.08], [9.3, 7.66, 12.46], [7.02, 11.37, 11.68], [1.37, 11.5, 11.65], [13.47, 3.55, 9.47], [1.47, 6.46, 1.0], [11.9, 4.77, 0.47], [13.14, 4.71, 4.52], [9.97, 13.62, 12.94], [9.45, 9.31, 5.26], [3.36, 13.64, 13.93], [0.05, 9.92, 8.95], [8.94, 4.14, 8.19], [13.82, 1.23, 5.71], [10.27, 9.56, 9.43], [11.16, 13.75, 2.42], [13.75, 1.12, 13.59], [7.85, 0.96, 9.75], [4.18, 13.0, 9.24], [4.87, 9.03, 9.92], [2.07, 3.13, 2.54], [12.49, 8.61, 2.86], [11.92, 6.6, 7.49], [9.89, 3.5, 11.76], [13.83, 11.23, 1.09], [0.55, 10.68, 5.45], [6.13, 1.52, 13.16], [1.64, 6.58, 9.41], [1.95, 6.82, 5.05], [3.48, 2.83, 10.4], [8.95, 10.63, 1.54], [2.88, 3.42, 6.62], [7.6, 7.36, 7.59]]}}, "density": {"method": "The volume that VASP's r²SCAN+rVV10 gave after the learned potential's quench.", "known_error": "It was about 4% under the measured density in 32 chalcogenide glasses and films.", "g_per_cm3": 4.75}, "thermal_conductivity": {"method": "Calculated by the harmonic theory of Allen and Feldman, in r²SCAN+rVV10 without spin, by our plane-wave PAW DFT code. That relaxed the cell's atoms again at its volume, to 0.003 eV/Å, and found its force constants by perturbation theory, at 300 eV and Γ. They were interpolated to 4×4×4 wavevectors. The long-ranged forces of the Born charges are left out in this cell, where the filled and empty levels at that k-point, which may be a defect's, lie within 0.5 eV, and the levels there are smeared by 0.05 eV. A mode's diffusivity sums its couplings to the others by the heat flux, and we gave that sum's delta function a Gaussian's standard deviation of 0.46 meV, which is four spacings of the lower half of the modes. The modes have Bose–Einstein statistics, and the structure is frozen at every temperature. Anharmonicity, the long free paths of sound waves, any electrons' heat and a film's interfaces are left out.", "known_error": "It usually reads low, and it failed its check on changes. For about 35 chalcogenide glasses and films at room temperature, it gave a median of about 0.75 of the measured value, and 0.6 to 1.15 for eight in ten. Most bulk selenides read about 0.7, as did Ge₂Sb₂Te₅, the best-measured film, while one laboratory's films and two Te-rich glasses mostly read high. It followed the changes among bulk Ge–Ga–Se glasses, but among like tellurides it did worse than assuming none. Other temperatures are unchecked, and many such glasses soften or crystallise below 600 K.", "at_300_k_w_per_m_k": 0.183, "along_x_y_and_z_at_300_k_w_per_m_k": [0.149, 0.211, 0.188], "by_temperature_w_per_m_k": {"100 K": 0.161, "150 K": 0.174, "200 K": 0.179, "250 K": 0.181, "300 K": 0.183, "400 K": 0.185, "500 K": 0.185, "600 K": 0.186}}, "run_times": ["r²SCAN+rVV10 relaxation, perturbation theory and Allen–Feldman sums in our DFT code (100 atoms): 548 s on 16 vCPUs (AMD EPYC)."]}